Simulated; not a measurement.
{"formula": "Au2(Se2O5)(SeO3)2", "space_group": "C2/c", "property": "point defect", "of": {"defect": "Mn on Au's site", "site_is_one_of": [["Au", "4a", 0, 0, 0], ["Au", "4c", 0.25, 0.25, 0]]}, "method": {"name": "r²SCAN supercell at one k-point, searched from several starting structures in PBEsol, corrected for its size, and set against HSE06's band edges", "program": "VASP 6.6.1, with our DFT code for the band edges and the permittivity, and pydefect 0.10.1 for the correction", "known_error": "Twenty-nine levels of Ti to Cu, nearly all in tetrahedral semiconductors, were 0.2 eV from measured ones on average, but both in gaps of over 3.5 eV were 0.8 too high; formation energies were 0.5 eV off for Schottky and Frenkel pairs, nearly all in halides, and a like calculation of neutral oxygen vacancies was 0.8 eV off."}, "notes": ["Charges from +4 to 0 were calculated, in a supercell of 102 atoms whose images lie 12.0 Å apart. There, at one mean-value k-point, away from Γ, VASP relaxed 31 defect structures with PBEsol, and then, with r²SCAN, the best at each charge that the defect held. A relaxation stops, often at its first step in the second functional, once it is predicted to gain under 4 meV more in the first or 8 meV in the second, and that gain is counted. One that runs out of steps may have up to 50 meV left. The size correction (after Kumagai and Oba) uses a static permittivity of 5.4 to 10.7 by axis.", "Only the nearest neighbours are listed, so longer bonds may be left out.", "The remaining notes are on the crystal's structure and ground state.", "In our tests on compounds of Rh, Ir, Pd, Pt or Au with oxygen or a halogen, the gap in r²SCAN was typically 30 to 50% narrower than HSE06's, which may itself be too wide."], "caution": "Some of these results are doubtful; see the notes after them.", "structure": {"cell": {"a": 20.503, "b": 4.189, "c": 13.412, "beta": 115.25}, "sites": [["Au", "4a", 0, 0, 0], ["Au", "4c", 0.25, 0.25, 0], ["Se", "8f", 0.0757, 0.2509, 0.2486], ["Se", "8f", 0.1675, 0.2377, 0.5877], ["O", "4e", 0, 0.0173, 0.25], ["O", "8f", 0.0342, 0.3575, 0.1096], ["O", "8f", 0.0966, 0.0102, 0.499], ["O", "8f", 0.1285, 0.0451, 0.7537], ["O", "8f", 0.1772, 0.4122, 0.4777], ["O", "8f", 0.2337, 0.0501, 0.1243]], "relaxed_in": "r²SCAN", "starting_structure": "a measured one from the Crystallography Open Database"}, "values": {"stable_charges": null, "transition_levels": null, "formation_energy_with_fermi_level_at_valence_band_top_eV": null, "formation_energy_with_fermi_level_in_mid_gap_eV": null}, "ground_state": {"method": "r²SCAN", "program": "our DFT code", "energy_above_hull_meV_per_atom": 0, "magnetic_order": "none"}, "notes_on_the_results": {"notes": ["The band edges are HSE06's, by our DFT code, 3.0 eV apart. Aligned by the mean electrostatic potential, HSE06's valence-band top lies 0.64 eV below r²SCAN's, and its conduction-band bottom 0.46 eV above r²SCAN's, whose gap is 1.88 eV with the supercell's settings. These values leave out spin–orbit coupling, which widens the ground state's gap by 0.05 eV. Unless it is said below, a deep level stays put while those edges move, so its depth changes by that edge's shift.", "The defect's levels aren't settled, since at a charge of +4 a run didn't finish or didn't settle.", "The study goes on without counting those runs of the defect, so none of the numbers below is settled. As the Fermi level rises through the gap, the defect's charge goes from +1 to 0. (+1/0) lies 0.47 eV above the valence-band top and 2.51 eV below the conduction-band bottom.", "At a charge of +1, with three unpaired electrons and 92% of the atoms' spin on one Mn, it has 5 O at 1.85 to 1.90 Å, where Au had 4 O at 2.00 Å, and lies 0.6 Å off the site. At a charge of 0, with four unpaired electrons and 97% of the atoms' spin on one Mn, it has 4 O at 1.90 Å, where Au had 4 O at 2.00 Å, and lies 0.3 Å off the site.", "Formation energy, not settled: 1.12 eV with the Fermi level in mid-gap (0.65 eV at the valence-band top and 1.12 eV at the conduction-band bottom), with chemical potentials, counted from the elements at 0 K, of −5.68 eV for Mn and 0.00 eV for Au, in equilibrium with elemental Au, solid SeO₂ from the Materials Project and solid Mn(SeO₃)₂ from the Materials Project. By these energies the crystal can't form from O₂ at 1000 K and 1 bar (−1.10 eV for O), so the growth that needs the least of that gas is taken, whether or not it is the best.", "At a charge of +1 the defect can capture an electron from the conduction-band bottom, which frees 2.51 eV. Its luminescence isn't settled, since its levels aren't, so these numbers are only for information. The atoms then move, by 5.5 amu^½ Å in mass-weighted distance, and give 1.12 eV to phonons, so the emission peaks at 1.39 eV. Of that relaxation, 0.15 eV is the correction for the cell's size, mostly for the ions' polarisation beyond it. The motion and its forces are only those within the cell. By the forces that set off that motion, the phonons' mean energy is 54 meV, and so the Huang–Rhys factor is 21. That makes the band 0.58 eV wide at half its height in the cold, and 0.66 eV at 300 K. The two states' parabolas cross 0.43 eV up, which is the classical barrier to capture without light. Any error in HSE06's gap passes into these energies.", "At a charge of +4, +2 and +1 at least one starting structure didn't settle, or rearranged the whole cell, and is left out. It didn't settle on every site, so a lower one may have been missed. Where Mn has a partly filled d or f shell, its levels are less sure, since r²SCAN misplaces such a shell. No run was made at a negative charge, since the search stops where PBEsol shows no level of the defect's own for more electrons, so such a state isn't ruled out."]}, "run_times": {"this_property": ["Our DFT code, r²SCAN single point (34 atoms, 24 k-points): 18 s on 4 vCPUs (AMD EPYC).", "Our DFT code, HSE06 single point with band energies (34 atoms, 24 k-points, bands at 3 k-points): 4.2 min on 32 vCPUs (AMD EPYC).", "Our DFT code, r²SCAN single point with band energies (34 atoms, 48 k-points, bands at 4 k-points): 16 s on 16 vCPUs (AMD EPYC).", "Our DFT code, r²SCAN DFPT Γ-point phonons, permittivity and Born charges with their ground state (34 atoms, 40 k-points, further k-points of its own for the field's response): 3.6 min on 16 vCPUs (AMD EPYC).", "pydefect, finite-size charge corrections, 27 runs: 2 to 4 s each on 4 vCPUs, summing to 66 s.", "Its runs, timed or not, include those on the perfect crystal, and any on an element, but not those behind its hull of competing phases."]}}